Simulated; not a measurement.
{"formula": "Ta2C", "space_group": "Pnma", "property": "surface energy and work function", "of": {"face": "(1 0 1)", "termination": "Ta, with Ta at 0.78 Å and Ta at 1.19 Å beneath it as cut"}, "method": {"name": "r²SCAN on a slab", "program": "dft", "known_error": "In our r²SCAN tests, work functions were 0.2 eV too low on average and up to 0.7 (37 faces of 16 crystals), and five elements' mean surface energies within 21% of measurement; compounds' are untested."}, "notes": ["The surface stress is rough: in our test on one face of a metal, it went from 0.8 to 1.9 N/m with the mesh and the thickness.", "The cut breaks 43.5 Ta–Ta (2.96 to 3.13 Å) and 5.4 Ta–C (2.24 Å) bonds per nm², for the two new faces together.", "The slab is bare and stoichiometric. A learned potential (PET-OMat) chose its cut and starting positions, from which r²SCAN relaxed it. A reconstruction may have been missed, and no other thickness was tried.", "The values leave out spin–orbit coupling."], "structure": {"cell": {"a": 10.912, "b": 3.072, "c": 4.934}, "sites": [["Ta", "4c", 0.0456, 0.25, 0.2501], ["Ta", "4c", 0.2043, 0.25, 0.7357], ["C", "4c", 0.3772, 0.25, 0.4908]], "relaxed_in": "r²SCAN", "starting_structure": "a calculated one from the Alexandria database", "slab": {"atoms": 36, "thickness_A": 13.5, "surface_cell": {"a": 3.07, "b": 11.98, "gamma": 90.0}}}, "values": {"surface_energy_J_per_m2": 3.38, "work_function_eV": 3.86, "tensile_surface_stress_averaged_over_directions_N_per_m": 2.5, "outer_atoms_move_out_from_slab_middle_A": {"Ta": -0.13}}, "ground_state": {"method": "r²SCAN", "program": "dft", "energy_above_hull_meV_per_atom": 10, "magnetic_order": "none"}, "notes_on_the_results": {"notes": ["The remaining notes are on the crystal's structure and ground state.", "The crystal lies 10 meV per atom above another structure of this formula, a measured one (COD 8101059) in space group P-3m1."]}, "run_times": {"this_property": ["The learned potential PET-OMat, first guess at the structure, which DFT may not use (12 atoms): 13 s on 4 vCPUs (AMD EPYC).", "The learned potential PET-OMat, screening and relaxations of candidate slabs, 4 runs (at most 112 atoms): from 23 s (1 face) to 2.3 min (14 faces) on 16 vCPUs (Intel Xeon), summing to 4.2 min.", "r²SCAN relaxation in a fixed cell, 4 runs (cell with vacuum): from 16 s (12 atoms, 96 k-points, 6 steps) to 1.9 min (36 atoms, 48 k-points, 7 steps) on 16 vCPUs (AMD EPYC), summing to 3.5 min.", "r²SCAN single point, 6 runs: from 12 s (12 atoms, 198 k-points, cell with vacuum) to 92 s (36 atoms, 90 k-points, cell with vacuum) on 16 vCPUs (AMD EPYC), summing to 3.7 min.", "r²SCAN single point (12 atoms, 198 k-points, cell with vacuum): 44 s on 4 vCPUs (AMD EPYC).", "Together these used 3.1 vCPU-hours.", "These runs were for 4 cuts of its faces together."]}}